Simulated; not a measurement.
{"material": "amorphous SiO₂/largely crystalline HfO₂ with an oxide layer of 75% Pb and 25% Sc", "family": "dipole layers between amorphous silica and largely crystalline hafnia", "design": {"dopant": "Sc", "codopant": "Pb", "share": 75}, "added_cations_1e14_per_cm2": {"Pb": 5.44, "Sc": 1.81}, "method": "Learned potentials made this structure. NEP89 quenched the two films, and PET-MAD relaxed them, and then, with every mass set to 25 u, melted the middle of the stack at 5000 K, held it at 3200 K for 4.5 ps, cooled it to 1400 K in 9 ps and then to 100 K, and relaxed it. r²SCAN at 500 eV (PAW, Γ point, dipole correction) then relaxed it for up to 12 steps, towards 0.12 eV/Å. Atoms tagged 0 stayed where the potentials put them, and those tagged 2 moved as one body. The undoped stacks' and crystalline oxides' values were calculated beforehand in the DFT code, with the same PAW files. A threshold shift is the vacuum step of a blank, which is the same stack with a layer of HfO₂, less this stack's.", "check_against_measurements": "This method missed its check: for six elements, differences between mean shifts were 0.32 V off, where 0.25 was allowed and predicting no change gives 0.44. That supports a large change's direction, and not its size. The other quantities are unchecked. No measured shift was compared for Pb. Measured with Sc alone, in other stacks: −0.05 V for a whole film of its oxide, with fixed charge taken out (Adachi et al., ECS Transactions 11(4), 157, 2007).", "limits": "There is no silicon channel, gate metal or fixed charge, and the layer was put at the interface by hand. The potentials have no explicit long-range electrostatics. PET-MAD's energies favour large dipoles more than r²SCAN's do, so it probably exaggerates differences between layers. The slab's free faces can set its gap. The melt's height is fixed by an assumed volume for each oxide, which the added thickness mostly repeats.", "note": "This is one small glass. Its step scatters from glass to glass by 0.6 to 1.2 V, depending on the layer, so only the mean of many is a prediction. A state's shares are as the DFT code divides it among the atoms, and another division would give other shares.", "zero_of_the_shifts": "The blank only adds HfO₂ to HfO₂, which should shift nothing, yet its vacuum step lies 0.26 ± 0.05 V from that of the stack with no layer, for an unknown cause. So the zero of these shifts is unsure by about that much, and those from the blank were mostly more negative than the measured ones.", "threshold_shift_of_all_cells_V": {"mean": -0.781, "standard_error": 0.069, "cells": 127, "mean_from_the_stack_with_no_layer": -0.507}, "r2SCAN": {"vacuum_step_hafnia_less_silica_eV": 0.344, "slab_gap_eV": 2.206, "highest_filled_state_shares": {"O": 0.72, "Si": 0.01, "Hf": 0.02, "Pb": 0.25, "Sc": 0.0}, "lowest_empty_state_shares": {"O": 0.33, "Si": 0.02, "Hf": 0.0, "Pb": 0.65, "Sc": 0.0}, "threshold_shift_V": -1.961, "largest_force_left_eV_per_angstrom": 0.071, "dopants": {"Pb": {"effective_coordination_number": 2.89, "oxygen_bond_angstrom": 2.264, "share_of_its_oxygens_on_Si": 0.5, "share_of_its_oxygens_on_Hf": 0.5}, "Sc": {"effective_coordination_number": 5.22, "oxygen_bond_angstrom": 2.092, "share_of_its_oxygens_on_Si": 0.18, "share_of_its_oxygens_on_Hf": 0.91}}, "Si_O_Si_bridges": 44, "oxygens_on_one_Si": 8, "O_O_bonds": 0}, "structure_from_the_learned_potentials": {"cell_angstrom": [10.5, 10.5, 29.0], "elements": "O O O O Si O Si O O O O O Si O O Si Si Si O Si Si O O O Si O Si O O Si O O O Si O O O O O Si Si O O Si O O O O O Si Si O O O O O O Si Si O Si O O O Si Si O O Si O O Si O O Hf Hf O O O O O O O O O Hf Hf O Hf O Hf Hf Hf Hf O O Hf O Hf O O O O O O O O Hf Hf O Hf Hf Hf O O O Hf O O O O O O Hf O Hf O O O O O O Hf Hf O O O Hf O O O O Hf Hf O Pb Pb Pb O Pb O Pb O O Sc O O Sc O O Pb", "tags": "10110000110111101011100100001110110111110001000101110100000011100101001011211212112221121211122221221211121222221122222121121111121221211112221211111111111111111", "positions_angstrom": [[5.277, 9.853, 11.822], [8.443, 6.073, 7.624], [6.868, 4.778, 11.978], [4.37, 0.668, 9.803], [9.724, 2.888, 8.106], [2.887, 0.908, 7.81], [4.263, 3.494, 6.778], [10.034, 6.24, 5.615], [0.753, 9.212, 9.946], [1.077, 3.332, 14.454], [4.219, 4.968, 6.111], [1.447, 9.787, 12.475], [3.458, 1.806, 9.071], [5.581, 6.24, 9.932], [9.249, 5.542, 12.562], [7.697, 0.242, 5.636], [1.727, 2.897, 13.073], [8.454, 5.959, 5.991], [9.648, 0.281, 11.474], [3.26, 4.122, 10.823], [6.202, 4.855, 10.519], [3.634, 6.554, 7.973], [2.22, 6.694, 5.809], [0.668, 2.358, 11.932], [1.938, 1.7, 6.724], [7.77, 4.581, 5.401], [6.352, 8.117, 5.895], [4.83, 7.526, 5.751], [7.4, 4.479, 9.46], [5.035, 9.709, 10.218], [8.665, 2.869, 11.883], [3.028, 2.708, 6.022], [8.903, 8.869, 8.835], [8.738, 5.344, 9.018], [8.655, 2.882, 6.918], [9.558, 2.015, 9.531], [2.902, 1.768, 13.484], [4.896, 3.884, 10.74], [2.692, 2.647, 10.26], [9.796, 1.924, 11.17], [7.491, 9.409, 8.279], [9.236, 10.458, 5.192], [0.541, 7.594, 7.709], [0.256, 9.499, 11.497], [6.641, 9.567, 5.163], [3.904, 3.24, 8.37], [10.012, 4.357, 8.74], [6.535, 9.734, 9.562], [6.643, 8.289, 7.478], [4.087, 6.747, 9.515], [8.234, 4.24, 12.731], [2.923, 10.117, 15.127], [7.672, 0.173, 7.27], [9.197, 1.726, 16.436], [0.144, 10.117, 7.477], [0.609, 8.67, 5.308], [5.844, 3.1, 6.607], [0.024, 8.908, 8.557], [0.727, 7.261, 6.109], [7.322, 1.73, 5.083], [8.928, 6.896, 11.691], [2.63, 4.074, 12.316], [3.072, 5.671, 10.283], [1.306, 0.767, 5.552], [0.179, 10.134, 5.846], [3.488, 1.098, 14.986], [0.671, 2.4, 7.525], [9.096, 6.427, 10.14], [3.73, 6.478, 6.375], [7.495, 7.1, 5.349], [4.14, 8.369, 9.86], [7.357, 3.101, 5.99], [9.786, 5.611, 16.487], [2.601, 0.058, 18.266], [7.408, 7.068, 23.489], [1.206, 3.54, 19.827], [7.903, 0.051, 18.288], [8.556, 1.818, 23.916], [5.086, 1.155, 14.642], [8.882, 3.57, 22.104], [7.528, 5.32, 19.942], [10.281, 8.856, 20.25], [3.306, 5.314, 23.914], [0.908, 3.565, 21.911], [0.869, 8.818, 23.869], [1.242, 0.059, 19.806], [9.058, 1.772, 18.488], [8.557, 8.816, 23.917], [6.394, 3.587, 19.726], [6.157, 3.57, 21.904], [1.012, 6.763, 16.623], [3.752, 1.744, 18.525], [1.276, 7.177, 19.882], [7.408, 3.568, 23.49], [3.312, 8.822, 23.913], [6.116, 8.82, 23.858], [4.748, 8.82, 22.383], [2.442, 7.303, 18.076], [10.0, 8.819, 22.394], [3.311, 1.819, 23.912], [7.856, 6.978, 18.074], [3.627, 3.568, 22.096], [7.908, 3.594, 18.127], [2.312, 5.384, 19.884], [2.357, 8.844, 20.133], [3.632, 7.069, 22.104], [5.058, 3.647, 18.185], [4.747, 1.82, 22.383], [7.411, 0.067, 23.49], [0.867, 1.82, 23.871], [9.999, 1.819, 22.395], [2.161, 3.567, 23.493], [6.428, 0.062, 19.748], [7.514, 1.862, 19.926], [8.88, 7.071, 22.098], [6.111, 5.319, 23.861], [2.161, 7.068, 23.494], [6.158, 7.067, 21.902], [0.91, 7.071, 21.91], [4.969, 5.308, 20.206], [3.631, 0.071, 22.096], [2.341, 1.798, 20.069], [5.108, 0.12, 18.244], [2.166, 0.068, 23.495], [2.332, 5.258, 16.514], [6.353, 7.03, 19.715], [1.185, 7.896, 15.104], [10.296, 1.835, 20.201], [5.001, 1.852, 20.204], [0.863, 5.323, 23.862], [5.038, 8.803, 20.231], [8.554, 5.321, 23.913], [4.745, 5.318, 22.385], [3.736, 5.325, 18.431], [6.115, 1.821, 23.857], [2.572, 3.467, 18.275], [10.264, 5.223, 20.233], [9.095, 5.262, 18.542], [7.511, 8.728, 19.934], [8.884, 0.068, 22.104], [0.91, 0.067, 21.914], [6.159, 0.068, 21.904], [9.02, 8.842, 18.552], [9.995, 5.322, 22.389], [0.019, 3.548, 18.159], [0.15, 10.396, 15.859], [2.772, 8.455, 13.682], [7.357, 9.511, 12.688], [7.47, 7.512, 12.021], [5.1, 1.704, 12.526], [3.031, 2.032, 16.242], [7.219, 2.625, 15.898], [9.309, 8.673, 16.481], [7.932, 3.924, 14.241], [1.471, 3.478, 16.436], [10.414, 7.099, 18.415], [10.426, 0.025, 18.238], [3.797, 8.897, 18.624], [4.991, 6.989, 18.207], [9.944, 8.147, 11.963], [8.124, 6.939, 15.782]]}, "structure_after_r2SCAN": {"cell_angstrom": [10.5, 10.5, 29.0], "elements": "O O O O Si O Si O O O O O Si O O Si Si Si O Si Si O O O Si O Si O O Si O O O Si O O O O O Si Si O O Si O O O O O Si Si O O O O O O Si Si O Si O O O Si Si O O Si O O Si O O Hf Hf O O O O O O O O O Hf Hf O Hf O Hf Hf Hf Hf O O Hf O Hf O O O O O O O O Hf Hf O Hf Hf Hf O O O Hf O O O O O O Hf O Hf O O O O O O Hf Hf O O O Hf O O O O Hf Hf O Pb Pb Pb O Pb O Pb O O Sc O O Sc O O Pb", "tags": "10110000110111101011100100001110110111110001000101110100000011100101001011211212112221121211122221221211121222221122222121121111121221211112221211111111111111111", "positions_angstrom": [[5.318, 9.857, 11.812], [8.443, 6.073, 7.624], [6.877, 4.763, 11.91], [4.372, 0.663, 9.803], [9.724, 2.888, 8.106], [2.887, 0.908, 7.81], [4.263, 3.494, 6.778], [10.034, 6.24, 5.615], [0.731, 9.198, 9.952], [1.016, 3.07, 14.298], [4.219, 4.968, 6.111], [1.356, 9.769, 12.467], [3.463, 1.799, 9.07], [5.588, 6.216, 9.878], [9.214, 5.54, 12.567], [7.697, 0.242, 5.636], [1.737, 2.731, 12.939], [8.454, 5.959, 5.991], [9.554, 0.247, 11.433], [3.25, 4.114, 10.812], [6.195, 4.828, 10.468], [3.634, 6.554, 7.973], [2.22, 6.694, 5.809], [0.687, 2.241, 11.772], [1.938, 1.7, 6.724], [7.77, 4.581, 5.401], [6.352, 8.117, 5.895], [4.83, 7.526, 5.751], [7.375, 4.428, 9.394], [5.056, 9.704, 10.219], [8.681, 2.868, 11.835], [3.028, 2.708, 6.022], [8.902, 8.856, 8.815], [8.714, 5.32, 9.011], [8.655, 2.882, 6.918], [9.51, 1.983, 9.482], [2.955, 1.628, 13.292], [4.881, 3.878, 10.71], [2.682, 2.648, 10.225], [9.758, 1.875, 11.117], [7.491, 9.409, 8.279], [9.236, 10.458, 5.192], [0.541, 7.594, 7.709], [0.173, 9.487, 11.485], [6.641, 9.567, 5.163], [3.904, 3.24, 8.37], [10.012, 4.357, 8.74], [6.535, 9.757, 9.538], [6.643, 8.289, 7.478], [4.091, 6.742, 9.515], [8.222, 4.215, 12.697], [2.92, 9.903, 14.924], [7.672, 0.173, 7.27], [9.054, 1.479, 16.16], [0.144, 10.117, 7.477], [0.609, 8.67, 5.308], [5.844, 3.1, 6.607], [0.024, 8.908, 8.557], [0.727, 7.261, 6.109], [7.322, 1.73, 5.083], [8.861, 6.879, 11.688], [2.602, 4.005, 12.29], [3.076, 5.674, 10.292], [1.306, 0.767, 5.552], [0.179, 10.134, 5.846], [3.488, 0.877, 14.787], [0.671, 2.4, 7.525], [9.027, 6.4, 10.141], [3.73, 6.478, 6.375], [7.495, 7.1, 5.349], [4.16, 8.361, 9.861], [7.357, 3.101, 5.99], [9.743, 5.39, 16.208], [2.525, -0.161, 17.983], [7.345, 6.838, 23.202], [1.149, 3.312, 19.564], [7.83, -0.184, 18.02], [8.492, 1.588, 23.63], [5.092, 0.897, 14.467], [8.819, 3.34, 21.817], [7.473, 5.09, 19.661], [10.224, 8.634, 19.951], [3.242, 5.085, 23.627], [0.845, 3.336, 21.624], [0.806, 8.588, 23.582], [1.179, -0.164, 19.528], [8.986, 1.527, 18.231], [8.494, 8.586, 23.63], [6.33, 3.36, 19.456], [6.093, 3.34, 21.617], [0.969, 6.535, 16.35], [3.69, 1.505, 18.262], [1.217, 6.976, 19.602], [7.345, 3.338, 23.203], [3.248, 8.592, 23.626], [6.052, 8.59, 23.571], [4.684, 8.59, 22.097], [2.367, 7.113, 17.782], [9.936, 8.589, 22.108], [3.247, 1.589, 23.626], [7.791, 6.74, 17.793], [3.564, 3.338, 21.809], [7.848, 3.371, 17.847], [2.244, 5.178, 19.588], [2.307, 8.628, 19.861], [3.568, 6.839, 21.817], [5.016, 3.429, 17.891], [4.684, 1.59, 22.096], [7.348, -0.163, 23.203], [0.803, 1.59, 23.585], [9.936, 1.59, 22.109], [2.098, 3.337, 23.207], [6.357, -0.176, 19.469], [7.461, 1.638, 19.642], [8.817, 6.842, 21.812], [6.048, 5.089, 23.574], [2.098, 6.838, 23.207], [6.094, 6.837, 21.615], [0.847, 6.841, 21.623], [4.908, 5.074, 19.917], [3.568, -0.159, 21.81], [2.282, 1.566, 19.803], [5.046, -0.108, 17.955], [2.102, -0.162, 23.208], [2.28, 5.03, 16.26], [6.288, 6.803, 19.436], [1.147, 7.671, 14.834], [10.238, 1.606, 19.912], [4.951, 1.627, 19.915], [0.8, 5.093, 23.575], [4.987, 8.577, 19.934], [8.49, 5.091, 23.626], [4.681, 5.088, 22.099], [3.687, 5.098, 18.164], [6.052, 1.591, 23.57], [2.532, 3.247, 18.037], [10.203, 4.986, 19.939], [9.038, 5.041, 18.273], [7.46, 8.486, 19.651], [8.82, -0.162, 21.817], [0.846, -0.162, 21.627], [6.095, -0.162, 21.617], [8.948, 8.608, 18.267], [9.932, 5.092, 22.102], [-0.03, 3.305, 17.872], [0.016, 10.212, 15.582], [2.703, 8.3, 13.466], [7.296, 9.417, 12.876], [7.402, 7.491, 12.006], [5.183, 1.688, 12.456], [3.042, 1.821, 16.025], [7.094, 2.467, 15.758], [9.191, 8.474, 16.176], [7.856, 3.878, 14.183], [1.428, 3.246, 16.258], [10.346, 6.877, 18.127], [10.353, -0.196, 17.943], [3.724, 8.676, 18.334], [4.924, 6.756, 17.924], [9.866, 8.135, 11.94], [8.049, 6.674, 15.505]]}, "run_times": ["melt and quench of 2 cells with the learned potential PET-MAD, 64 runs (161 atoms): 2,574 to 8,389 s each on 4 vCPUs (AMD EPYC, Intel Xeon).", "r²SCAN relaxation, 128 runs (161 atoms): 114 to 1,259 s each on 16 vCPUs (AMD EPYC, Intel Xeon).", "HSE06 single point, 4 runs (161 atoms): 429 to 962 s each on 16 vCPUs (AMD EPYC, Intel Xeon)."]}